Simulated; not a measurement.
{"material": "amorphous SiO₂/largely crystalline HfO₂ with an oxide layer of 50% Hg and 50% Mo", "family": "dipole layers between amorphous silica and largely crystalline hafnia", "design": {"dopant": "Mo", "codopant": "Hg", "share": 50}, "added_cations_1e14_per_cm2": {"Hg": 3.63, "Mo": 3.63}, "method": "Learned potentials made this structure. NEP89 quenched the two films, and PET-MAD relaxed them, and then, with every mass set to 25 u, melted the middle of the stack at 5000 K, held it at 3200 K for 4.5 ps, cooled it to 1400 K in 9 ps and then to 100 K, and relaxed it. r²SCAN at 500 eV (PAW, Γ point, dipole correction) then relaxed it for up to 12 steps, towards 0.12 eV/Å. Atoms tagged 0 stayed where the potentials put them, and those tagged 2 moved as one body. The undoped stacks' and crystalline oxides' values were calculated beforehand in the DFT code, with the same PAW files. A threshold shift is the vacuum step of a blank, which is the same stack with a layer of HfO₂, less this stack's.", "check_against_measurements": "This method missed its check: for six elements, differences between mean shifts were 0.32 V off, where 0.25 was allowed and predicting no change gives 0.44. That supports a large change's direction, and not its size. The other quantities are unchecked. No measured shift was compared for Hg. No measured shift was compared for Mo.", "limits": "There is no silicon channel, gate metal or fixed charge, and the layer was put at the interface by hand. The potentials have no explicit long-range electrostatics. PET-MAD's energies favour large dipoles more than r²SCAN's do, so it probably exaggerates differences between layers. The slab's free faces can set its gap. The melt's height is fixed by an assumed volume for each oxide, which the added thickness mostly repeats.", "note": "This is one small glass. Its step scatters from glass to glass by 0.6 to 1.2 V, depending on the layer, so only the mean of many is a prediction. A state's shares are as the DFT code divides it among the atoms, and another division would give other shares.", "zero_of_the_shifts": "The blank only adds HfO₂ to HfO₂, which should shift nothing, yet its vacuum step lies 0.26 ± 0.05 V from that of the stack with no layer, for an unknown cause. So the zero of these shifts is unsure by about that much, and those from the blank were mostly more negative than the measured ones.", "threshold_shift_of_all_cells_V": {"mean": -0.669, "standard_error": 0.073, "cells": 98, "mean_from_the_stack_with_no_layer": -0.416}, "r2SCAN": {"vacuum_step_hafnia_less_silica_eV": -0.065, "slab_gap_eV": 1.917, "highest_filled_state_shares": {"O": 0.95, "Si": 0.0, "Hf": 0.05, "Hg": 0.0, "Mo": 0.0}, "lowest_empty_state_shares": {"O": 0.45, "Si": 0.03, "Hf": 0.0, "Hg": 0.43, "Mo": 0.09}, "threshold_shift_V": -1.494, "largest_force_left_eV_per_angstrom": 0.737, "dopants": {"Hg": {"effective_coordination_number": 2.7, "oxygen_bond_angstrom": 2.101, "share_of_its_oxygens_on_Si": 0.56, "share_of_its_oxygens_on_Hf": 0.11}, "Mo": {"effective_coordination_number": 4.03, "oxygen_bond_angstrom": 1.792, "share_of_its_oxygens_on_Si": 0.12, "share_of_its_oxygens_on_Hf": 0.59}}, "Si_O_Si_bridges": 44, "oxygens_on_one_Si": 8, "O_O_bonds": 0}, "structure_from_the_learned_potentials": {"cell_angstrom": [10.5, 10.5, 30.0], "elements": "O O Si O O O O Si Si O O Si O O O Si O O Si Si Si O O Si O O O Si O O Si Si O O O O O Si Si O O O Si Si O O Si O O Si O O O O O O O O O Si O Si Si O O O O Si Si O O Si O Hf O Hf O Hf Hf O O Hf Hf O O O O Hf O O O O O O O Hf O Hf O Hf O Hf O O Hf O O Hf O O O Hf O Hf O O O O O Hf O O O Hf O O O O Hf Hf O Hf Hf Hf O O O Hf O O O O O Hf O O O O Hg Mo O O O O O O O Mo O O O Mo Hg Hg Mo O O Hg", "tags": "011101000101001110010010000011001100010010101110111010100001101011110111112211121121222211222112111112122111222222221111121112121221121222211222111111111111111111111111", "positions_angstrom": [[2.293, 9.936, 7.227], [7.82, 0.666, 10.212], [4.647, 8.176, 13.517], [4.28, 4.254, 12.676], [10.026, 10.475, 7.432], [9.656, 6.139, 11.898], [7.614, 9.796, 6.123], [3.198, 8.731, 6.632], [0.568, 2.601, 8.7], [4.173, 1.524, 12.568], [9.346, 1.275, 5.335], [4.128, 0.15, 11.7], [1.461, 1.271, 8.708], [9.196, 4.045, 5.466], [7.715, 2.696, 14.609], [6.54, 5.87, 9.809], [3.455, 8.519, 14.578], [6.15, 9.936, 8.279], [1.002, 10.329, 8.126], [8.456, 1.408, 13.84], [3.392, 6.002, 7.508], [3.493, 7.612, 7.785], [9.682, 1.211, 14.914], [0.441, 7.893, 5.832], [5.853, 1.203, 6.317], [0.282, 7.858, 7.474], [1.754, 5.787, 7.575], [6.083, 5.442, 6.774], [7.09, 6.909, 10.999], [5.142, 0.287, 10.469], [0.398, 6.431, 8.284], [9.341, 2.633, 6.256], [5.151, 5.468, 10.523], [3.527, 2.965, 10.496], [2.081, 8.043, 5.56], [0.166, 2.857, 7.158], [4.703, 9.292, 6.15], [2.909, 4.244, 9.714], [6.062, 10.117, 6.662], [10.09, 9.16, 5.251], [1.869, 1.206, 16.396], [6.029, 2.026, 8.778], [4.134, 5.589, 11.759], [9.2, 10.286, 6.027], [1.016, 9.381, 9.438], [1.397, 3.85, 9.295], [1.122, 9.801, 10.992], [9.614, 5.577, 7.688], [1.97, 2.956, 12.7], [3.535, 2.925, 12.132], [9.817, 2.395, 9.761], [6.267, 6.156, 8.217], [4.131, 6.893, 12.644], [4.55, 5.86, 6.307], [2.566, 10.415, 11.331], [10.116, 6.56, 5.32], [7.469, 5.895, 6.001], [5.995, 3.833, 6.778], [8.076, 2.392, 7.235], [6.341, 0.581, 9.456], [4.697, 9.433, 12.528], [9.087, 5.544, 6.112], [9.193, 1.357, 10.854], [3.85, 4.76, 8.478], [0.92, 8.369, 11.799], [2.713, 5.388, 10.909], [6.127, 8.036, 14.078], [10.271, 7.471, 11.055], [6.465, 2.39, 7.26], [10.401, 0.329, 11.271], [0.436, 6.634, 9.841], [8.0, 5.656, 11.664], [7.663, 10.149, 19.005], [6.416, 3.394, 19.384], [4.636, 0.516, 22.74], [8.128, 1.778, 24.319], [9.867, 1.895, 20.916], [1.07, 5.877, 20.581], [3.041, 3.518, 19.294], [6.374, 2.929, 24.748], [4.691, 4.767, 19.147], [0.051, 0.728, 16.793], [9.874, 4.364, 23.216], [4.698, 9.989, 19.132], [4.636, 5.766, 22.734], [9.881, 0.488, 24.693], [1.125, 0.521, 22.735], [4.63, 7.026, 24.316], [8.257, 7.626, 19.13], [9.81, 9.454, 17.76], [9.884, 8.179, 24.746], [8.132, 8.494, 22.932], [4.633, 8.493, 22.927], [6.331, 9.888, 21.159], [6.191, 3.44, 17.239], [4.629, 1.778, 24.319], [6.348, 1.933, 20.915], [4.692, 6.088, 20.613], [4.84, 5.41, 15.63], [6.408, 8.722, 19.535], [6.478, 7.17, 20.906], [1.126, 1.779, 24.317], [9.95, 7.14, 20.928], [1.125, 3.245, 22.926], [1.127, 7.029, 24.312], [2.636, 1.881, 20.497], [8.202, 4.696, 19.138], [9.788, 3.252, 19.368], [6.385, 0.488, 24.69], [4.628, 3.24, 22.924], [2.878, 5.736, 24.678], [9.881, 9.616, 23.219], [8.124, 5.772, 22.735], [2.877, 4.359, 23.213], [8.126, 3.244, 22.928], [1.12, 5.769, 22.732], [7.746, 4.8, 10.237], [2.91, 4.644, 21.063], [8.061, 2.209, 19.097], [8.033, 0.79, 20.57], [9.674, 2.856, 17.038], [2.878, 8.176, 24.744], [1.099, 4.347, 19.174], [4.576, 0.862, 20.614], [9.875, 4.59, 21.078], [6.379, 5.736, 24.692], [6.402, 4.655, 21.067], [6.378, 8.178, 24.749], [3.129, 8.691, 19.358], [6.384, 9.611, 23.221], [8.136, 0.521, 22.737], [1.01, 0.657, 20.541], [8.19, 6.034, 20.635], [6.377, 4.363, 23.218], [2.666, 8.327, 17.356], [9.876, 2.93, 24.746], [2.878, 0.487, 24.686], [8.13, 7.026, 24.32], [2.877, 2.928, 24.744], [7.606, 5.03, 13.028], [9.735, 9.774, 20.842], [1.13, 8.496, 22.922], [9.875, 5.737, 24.688], [2.881, 9.612, 23.219], [1.354, 6.72, 15.388], [4.47, 2.679, 15.057], [3.105, 3.725, 17.245], [0.722, 9.439, 15.561], [0.518, 4.499, 12.385], [4.675, 3.809, 16.344], [8.272, 5.153, 16.06], [4.667, 2.259, 19.13], [0.415, 1.468, 18.696], [0.54, 7.133, 18.773], [2.982, 9.905, 21.095], [1.225, 9.486, 19.387], [10.342, 4.036, 14.553], [9.969, 8.466, 19.25], [8.872, 2.005, 12.322], [9.043, 8.419, 10.746], [2.767, 7.103, 20.564], [2.008, 8.245, 15.717], [6.812, 6.203, 14.796], [8.005, 9.23, 12.33], [8.983, 3.651, 15.575], [4.798, 7.487, 19.08], [7.484, 0.148, 13.665], [2.008, 2.096, 14.638]]}, "structure_after_r2SCAN": {"cell_angstrom": [10.5, 10.5, 30.0], "elements": "O O Si O O O O Si Si O O Si O O O Si O O Si Si Si O O Si O O O Si O O Si Si O O O O O Si Si O O O Si Si O O Si O O Si O O O O O O O O O Si O Si Si O O O O Si Si O O Si O Hf O Hf O Hf Hf O O Hf Hf O O O O Hf O O O O O O O Hf O Hf O Hf O Hf O O Hf O O Hf O O O Hf O Hf O O O O O Hf O O O Hf O O O O Hf Hf O Hf Hf Hf O O O Hf O O O O O Hf O O O O Hg Mo O O O O O O O Mo O O O Mo Hg Hg Mo O O Hg", "tags": "011101000101001110010010000011001100010010101110111010100001101011110111112211121121222211222112111112122111222222221111121112121221121222211222111111111111111111111111", "positions_angstrom": [[2.293, 9.936, 7.227], [7.819, 0.618, 10.054], [4.224, 8.258, 13.582], [4.337, 4.37, 12.591], [10.026, 10.475, 7.432], [9.535, 6.201, 11.877], [7.614, 9.796, 6.123], [3.198, 8.731, 6.632], [0.568, 2.601, 8.7], [4.2, 1.513, 12.536], [9.346, 1.275, 5.335], [4.084, 0.15, 11.688], [1.461, 1.271, 8.708], [9.196, 4.045, 5.466], [7.181, 2.544, 14.184], [6.483, 5.952, 9.846], [2.799, 8.728, 14.278], [6.15, 9.936, 8.279], [1.002, 10.329, 8.126], [7.965, 1.269, 13.469], [3.392, 6.002, 7.508], [3.493, 7.612, 7.785], [9.04, 0.788, 14.567], [0.441, 7.893, 5.832], [5.853, 1.203, 6.317], [0.282, 7.858, 7.474], [1.754, 5.787, 7.575], [6.083, 5.442, 6.774], [7.063, 6.982, 11.046], [5.102, 0.232, 10.441], [0.398, 6.431, 8.284], [9.341, 2.633, 6.256], [5.005, 5.811, 10.467], [3.546, 3.021, 10.598], [2.081, 8.043, 5.56], [0.166, 2.857, 7.158], [4.703, 9.292, 6.15], [2.907, 4.229, 9.744], [6.062, 10.117, 6.662], [10.09, 9.16, 5.251], [1.169, 0.596, 15.909], [6.029, 2.026, 8.778], [4.022, 5.696, 11.729], [9.2, 10.286, 6.027], [1.048, 9.373, 9.425], [1.421, 3.827, 9.267], [1.069, 9.801, 10.977], [9.614, 5.577, 7.688], [1.918, 2.955, 12.669], [3.554, 2.971, 12.29], [9.777, 2.41, 9.689], [6.267, 6.156, 8.217], [3.913, 6.924, 12.708], [4.55, 5.86, 6.307], [2.493, 10.44, 11.367], [10.116, 6.56, 5.32], [7.469, 5.895, 6.001], [5.995, 3.833, 6.778], [8.076, 2.392, 7.235], [6.297, 0.578, 9.44], [4.582, 9.377, 12.495], [9.087, 5.544, 6.112], [9.14, 1.352, 10.732], [3.85, 4.76, 8.478], [0.778, 8.385, 11.785], [2.625, 5.41, 10.89], [5.406, 8.137, 14.657], [10.183, 7.449, 10.985], [6.465, 2.39, 7.26], [10.338, 0.338, 11.197], [0.446, 6.594, 9.842], [7.913, 5.698, 11.771], [6.712, 9.613, 18.439], [5.437, 2.903, 18.807], [3.624, 0.002, 22.137], [7.116, 1.264, 23.716], [8.875, 1.36, 20.323], [0.042, 5.439, 20.007], [2.009, 3.041, 18.684], [5.362, 2.415, 24.144], [3.684, 4.308, 18.45], [-0.677, 0.22, 16.319], [8.862, 3.849, 22.613], [3.659, 9.499, 18.537], [3.623, 5.252, 22.131], [8.869, -0.027, 24.09], [0.112, 0.007, 22.132], [3.618, 6.511, 23.713], [7.258, 7.114, 18.461], [8.788, 8.977, 17.07], [8.871, 7.664, 24.142], [7.119, 7.98, 22.329], [3.62, 7.978, 22.324], [5.311, 9.387, 20.549], [5.335, 3.209, 16.716], [3.616, 1.264, 23.716], [5.35, 1.418, 20.307], [3.675, 5.587, 20.003], [4.009, 5.5, 15.618], [5.372, 8.235, 18.924], [5.474, 6.686, 20.279], [0.113, 1.264, 23.714], [8.911, 6.65, 20.329], [0.112, 2.731, 22.323], [0.115, 6.515, 23.709], [1.658, 1.41, 19.922], [7.199, 4.22, 18.592], [8.791, 2.806, 18.828], [5.372, -0.026, 24.087], [3.615, 2.726, 22.321], [1.865, 5.222, 24.075], [8.868, 9.101, 22.616], [7.111, 5.257, 22.132], [1.864, 3.845, 22.61], [7.113, 2.73, 22.325], [0.107, 5.255, 22.129], [7.561, 4.803, 10.376], [1.956, 4.157, 20.433], [7.086, 1.72, 18.504], [7.035, 0.3, 19.978], [8.783, 2.662, 16.532], [1.866, 7.662, 24.141], [0.09, 3.93, 18.606], [3.569, 0.381, 20.01], [8.871, 4.1, 20.503], [5.366, 5.222, 24.089], [5.34, 4.16, 20.459], [5.366, 7.664, 24.146], [2.074, 8.208, 18.778], [5.371, 9.097, 22.618], [7.124, 0.006, 22.134], [0.058, 0.178, 19.934], [7.19, 5.567, 20.057], [5.364, 3.849, 22.615], [1.729, 7.653, 16.729], [8.863, 2.416, 24.142], [1.866, -0.028, 24.083], [7.117, 6.512, 23.717], [1.865, 2.413, 24.141], [7.503, 5.202, 13.194], [8.805, 9.242, 20.155], [0.118, 7.981, 22.319], [8.862, 5.223, 24.085], [1.869, 9.097, 22.616], [0.979, 6.414, 14.228], [3.678, 2.98, 14.522], [2.104, 3.41, 16.647], [-0.078, 8.929, 15.003], [0.765, 4.794, 12.771], [3.793, 3.839, 16.045], [7.727, 5.145, 15.89], [3.669, 1.799, 18.523], [-0.488, 1.165, 18.118], [-0.448, 6.762, 18.198], [1.929, 9.413, 20.489], [0.288, 9.211, 18.535], [9.809, 3.829, 14.295], [8.889, 8.044, 18.588], [8.655, 1.97, 12.136], [9.044, 8.393, 10.438], [1.734, 6.638, 19.994], [1.334, 7.919, 15.054], [6.415, 6.475, 15.082], [7.838, 9.204, 11.889], [8.313, 3.652, 15.153], [3.754, 7.001, 18.506], [6.98, 0.077, 13.06], [1.523, 1.784, 14.376]]}, "run_times": ["melt and quench of 2 cells with the learned potential PET-MAD, 64 runs (168 atoms): 3,523 to 6,731 s each on 4 vCPUs (AMD EPYC, Intel Xeon).", "r²SCAN relaxation, 121 runs (168 atoms): 166 to 1,417 s each on 16 vCPUs (AMD EPYC, Intel Xeon).", "HSE06 single point, 3 runs (168 atoms): 482 to 1,076 s each on 16 vCPUs (AMD EPYC, Intel Xeon)."]}